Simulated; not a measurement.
{"formula": "Rb2LiYSb2", "space_group": "Ibam", "property": "electric field gradients and quadrupole couplings", "method": {"name": "r²SCAN+rVV10", "program": "dft", "known_error": "In our tests on 74 crystals, 83 quadrupole couplings of various elements lay typically 10% from the measured ones, and within 25% four times in five, though small ones can be far off."}, "notes": ["The gradients are for atoms at rest. Vzz is the tensor's principal value of largest size. A coupling is the size of eQVzz/h, for the isotope's tabulated quadrupole moment Q (Stone, IAEA, INDC(NDS)-0833, 2021).", "Spin–orbit coupling is left out, which can move the gradients at and beside Sb. In our tests it moved some heavy elements' by next to nothing, and Bi's in Bi₂Se₃ by over half.", "The remaining notes are on the crystal's structure and ground state.", "The gap in r²SCAN+rVV10 is typically 20 to 30% too narrow, by our tests."], "values": {"sites": {"Rb": {"Vzz_1e21_V_per_m2": -1.39, "asymmetry": 0.28, "isotope": "87Rb", "quadrupole_coupling_size_MHz": 4.49, "highest_NQR_line_MHz": 2.28}, "Li": {"Vzz_1e21_V_per_m2": 0.064, "asymmetry": 0.62, "isotope": "7Li", "quadrupole_coupling_size_MHz": 0.062, "highest_NQR_line_MHz": 0.033}, "Y": {"Vzz_1e21_V_per_m2": 5.35, "asymmetry": 0.75}, "Sb": {"Vzz_1e21_V_per_m2": 11.3, "asymmetry": 0.26, "Vzz_axis": "at 90° to its shortest bond (to Y)", "isotope": "121Sb", "quadrupole_coupling_size_MHz": 148, "highest_NQR_line_MHz": 43.8}}}, "structure": {"cell": {"a": 7.247, "b": 16.456, "c": 7.374}, "sites": [["Rb", "8j", 0.2187, 0.1779, 0], ["Li", "4a", 0, 0, 0.25], ["Y", "4b", 0.5, 0, 0.25], ["Sb", "8j", 0.2474, 0.4053, 0]], "relaxed_in": "r²SCAN+rVV10", "starting_structure": "a guess, made by putting other elements into another crystal's structure, and relaxing or resizing it with learned potentials"}, "ground_state": {"method": "r²SCAN+rVV10", "program": "dft", "energy_above_hull_meV_per_atom": 20, "magnetic_order": "none"}, "notes_on_the_results": {"notes": ["By Löwdin's projections, Sb's p orbital along the axis of Vzz holds 1.47 electrons, and the two across it 1.49 each on average. These counts move charge from anions to cations, so they compare only between sites with like neighbours, and to about 0.03 electron. In our tests an imbalance of under 0.2 electron followed the gradient poorly.", "The remaining notes are on the crystal's structure and ground state.", "The crystal lies 20 meV per atom above another structure of this formula, one from our own calculations in space group P-4m2."]}, "run_times": {"this_property": ["r²SCAN+rVV10 single point with electric field gradients (12 atoms, 96 k-points): 51 s on 4 vCPUs (Intel Xeon).", "r²SCAN+rVV10 single point (12 atoms, 96 k-points): 47 s on 4 vCPUs (Intel Xeon).", "Together these used 6.5 vCPU-minutes."]}}